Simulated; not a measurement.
{"formula": "Nb8W2Mo", "space_group": "C2/m", "property": "plasma frequency and Fermi velocity", "method": {"name": "r²SCAN", "program": "The DFT code and BoltzTraP2 26.3.1", "known_error": "In our tests on 28 metals, its plasma frequencies missed the measured ones by 13% in the median and were mostly too high, most of all in the magnets Fe and FeSn, at 1.7 and 2.6 times the measured."}, "notes": ["The sums over the Fermi surface are at 300 K, without spin–orbit coupling. The plasma frequency is Drude's, unscreened. All electrons are taken to have one mean free path λ, which isn't calculated. Correlations that make electrons heavier are left out."], "caution": "Some of these results are doubtful; see the notes after them.", "structure": {"cell": {"a": 13.438, "b": 4.62, "c": 7.097, "beta": 120.15}, "sites": [["Nb", "4i", 0.0943, 0, 0.4509], ["Nb", "4i", 0.1801, 0, 0.9158], ["Nb", "4i", 0.3639, 0, 0.8147], ["Nb", "4i", 0.4511, 0, 0.2753], ["W", "4i", 0.2739, 0, 0.3649], ["Mo", "2a", 0, 0, 0]], "relaxed_in": "r²SCAN", "starting_structure": "a calculated one from the Alexandria database"}, "values": {"plasma_frequency_eV": 6.09, "rms_fermi_velocity_1e5_m_per_s": 5.13, "resistivity_times_mean_free_path_1e-16_ohm_m2": 7.51, "lowest_plasma_frequency_eV": 5.94, "highest_plasma_frequency_eV": 6.26, "resistivity_times_mean_free_path_along_best_axis_1e-16_ohm_m2": 7.18, "resistivity_times_mean_free_path_along_worst_axis_1e-16_ohm_m2": 7.79}, "ground_state": {"method": "r²SCAN", "program": "dft", "energy_above_hull_meV_per_atom": 8, "magnetic_order": "none"}, "notes_on_the_results": {"notes": ["The plasma frequency is 6.26 eV at 12° from the normal to the bc plane, 6.07 at 12° from c and 5.94 along b, with a root mean square of 6.09. On their own k-mesh, these sums have 0.94 states per eV and atom at the Fermi level.", "The resistivity times λ is 7.18 × 10⁻¹⁶ Ω m² at 6° from the normal to the bc plane, 7.59 at 6° from c and 7.79 along b, with a harmonic mean of 7.51.", "A check of the slopes at some points suggests that the interpolation makes the plasma frequency about 3% too low."]}, "run_times": {"this_property": ["r²SCAN single point with band energies, 26 runs (11 atoms, 240 k-points): from 13 s (bands at 112 k-points) to 41 s (bands at 1,260 k-points) on 16 vCPUs (AMD EPYC), summing to 14 min.", "BoltzTraP2, band interpolation and Boltzmann transport, 4 runs (11 atoms, 9 bands): from 7 s (112 irreducible k-points) to 38 s (2,240 irreducible k-points) on 4 vCPUs (AMD EPYC), summing to 63 s.", "BoltzTraP2, band interpolation and Boltzmann transport, 2 runs (11 atoms, 9 bands): 2.0 min (6,298 irreducible k-points) and 9.1 min (13,371 irreducible k-points) on 32 vCPUs.", "Together these used 9.7 vCPU-hours."]}}